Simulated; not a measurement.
{"formula": "C13H13F2IN2", "space_group": "P-1", "property": "spin–orbit splittings at the band edges", "method": {"name": "r²SCAN with spin–orbit coupling", "program": "dft", "known_error": "In our tests on 11 semiconductors with no atom heavier than tellurium, r²SCAN's split-off energies were typically 5% under the measured ones (in Carrier and Wei, arXiv:cond-mat/0403409), while its gaps are usually too narrow, and its spin splittings have had only one test against measurement (Sakano et al., arXiv:1205.3005)."}, "notes": ["The bands, and so the gap, were made self-consistent with spin–orbit coupling, with no atom moved.", "The crystal has an inversion, which with time reversal keeps every level twofold, so no band's spins are split.", "Coordinates of k are in the reciprocal axes of the conventional cell.", "The remaining notes are on the crystal's structure and ground state.", "In a crystal of molecules, the gap in r²SCAN+rVV10 was typically 35 to 45% narrower than by G₀W₀ in our tests."], "structure": {"cell": {"a": 7.312, "b": 9.146, "c": 9.838, "alpha": 75.06, "beta": 84.65, "gamma": 80.3}, "sites": [["C", "2i", 0.0041, 0.3747, 0.1948], ["C", "2i", 0.0384, 0.6834, 0.4083], ["C", "2i", 0.032, 0.201, 0.8768], ["C", "2i", 0.0456, 0.1025, 0.2878], ["C", "2i", 0.0743, 0.7562, 0.7306], ["C", "2i", 0.1406, 0.278, 0.6372], ["C", "2i", 0.151, 0.7612, 0.1636], ["C", "2i", 0.1815, 0.7054, 0.3062], ["C", "2i", 0.18, 0.2197, 0.7774], ["C", "2i", 0.188, 0.3581, 0.1466], ["C", "2i", 0.2279, 0.1001, 0.2362], ["C", "2i", 0.3304, 0.8843, 0.6085], ["C", "2i", 0.3729, 0.5999, 0.7054], ["H", "2i", -0.0029, -0.0041, 0.3409], ["H", "2i", 0.0651, 0.6391, 0.5187], ["H", "2i", 0.0599, 0.156, 0.9874], ["H", "2i", 0.0768, 0.5121, 0.826], ["H", "2i", 0.2482, 0.4584, 0.0881], ["H", "2i", 0.2449, 0.9546, 0.5231], ["H", "2i", 0.3207, -0.0083, 0.2508], ["H", "2i", 0.3225, 0.1911, 0.8085], ["H", "2i", 0.3243, 0.5195, 0.6568], ["H", "2i", 0.3416, 0.9533, 0.6826], ["H", "2i", 0.3818, 0.548, 0.8185], ["H", "2i", 0.4683, 0.8517, 0.5642], ["H", "2i", 0.5114, 0.617, 0.661], ["N", "2i", 0.2525, 0.7465, 0.678], ["N", "2i", 0.3022, 0.2242, 0.1662], ["I", "2i", 0.3788, 0.7814, 0.0148], ["F", "2i", 0.2822, 0.2982, 0.5392], ["F", "2i", 0.3562, 0.6724, 0.3498]], "relaxed_in": "r²SCAN+rVV10", "starting_structure": "a measured one from the Crystallography Open Database"}, "values": {"r²SCAN_gap_without_the_coupling_eV": 3.4, "r²SCAN_gap_with_the_coupling_eV": 3.4, "valence_top_at": "zone-boundary point k = (0.5, 0, 0)", "conduction_bottom_at": "zone-boundary point k = (0.5, 0.5, 0.5)", "valence_spin_splitting_meV": 0, "valence_spin_splitting_coefficient_α_eV_Å": 0, "conduction_spin_splitting_meV": 0, "conduction_spin_splitting_coefficient_α_eV_Å": 0}, "ground_state": {"method": "r²SCAN+rVV10", "program": "dft", "energy_above_hull_meV_per_atom": 290, "magnetic_order": "none"}, "notes_on_the_results": {"notes": ["Without the coupling, neither edge is a threefold level that lies clear of the other bands, so no split-off energy is given.", "The remaining notes are on the crystal's structure and ground state.", "Its volume ends 6% smaller than in the measured structure from which it began. The calculation leaves out thermal and zero-point expansion."]}, "run_times": {"this_property": ["r²SCAN single point, 2 runs (62 atoms): 9 s (18 k-points) and 25 s (64 k-points) on 16 vCPUs (Intel Xeon).", "r²SCAN single point with band energies, 3 runs (62 atoms, 18 k-points): from 23 s (bands at 15 k-points) to 32 s (bands at 76 k-points) on 16 vCPUs (Intel Xeon), summing to 83 s.", "r²SCAN+SOC single point with band energies (62 atoms, 18 k-points, with a search for the band edges over many further k-points): 26 s on 16 vCPUs (Intel Xeon).", "Together these used 38 vCPU-minutes."]}}